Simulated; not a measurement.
{"molecule": "PtCp2", "what": "How bis(cyclopentadienyl)platinum ionises, takes up an electron and breaks into ions, in the gas", "formula": "C10H10Pt", "ligands": {"Cp": "cyclopentadienyl"}, "about": "Each species is calculated as one molecule in vacuum, in its lowest form found. Molecules are chosen to fill series, and some have never been made.", "series": ["The ions of MCp2, in the gas", "The ions of PtCpX, in the gas", "The ions of PtX2, in the gas", "The ions of PtCp₂₋ₙ(allyl)ₙ, in the gas", "The ions of PtCp₂₋ₙ(OH)ₙ, in the gas", "Ions by the loss of Cp from MCp2, in the gas", "Ions by the loss of Cp from PtCpX, in the gas", "Ions by the loss of X from PtCpX, in the gas", "Ions by the loss of X from PtX2, in the gas"], "method": {"program": "PySCF 2.15.1, with density fitting. Our own code converges most of its orbitals, by direct minimisation, moves the atoms, and does some of its sums in a faster order.", "structures": "Relaxed in ωB97X-D3(BJ) and def2-TZVP (def2-SVP on C and H past 12 atoms), with core potentials beyond Kr, and with diffuse s and p functions for an anion. Differences of its forces gave the harmonic vibrations. Hirshfeld's charges and spins rest on spherical, spin-restricted Hartree–Fock atoms in their ground configurations, with fractional fillings.", "search": "A neutral's shapes, conformers and spins were searched with the learned potential OrbMol-v2, and then with DFT. Each ion was relaxed in its likely spins, first in def2-SVP, from the neutral's structure, from forms that the potential proposed and, with up to 8 atoms, from stretched and bent ones. It's the lowest form that any start reached, even if its bonds changed. Other isomers weren't searched for, and may lie lower.", "energies": "Differences of single points on those structures, with all electrons and scalar relativity (X2C), in x2c-TZVPPall with diffuse s, p and d functions (on H, x2c-TZVPall with a diffuse s). Each electronic state is the lowest found in ωB97X-D3(BJ), and the other methods start from it. Open shells are unrestricted, and so is a singlet where that was found to lower it. The main method is ωB97M-V, whose VV10 term is added after convergence, and B2GP-PLYP is a double hybrid. Each species has the spin that is lowest in ωB97M-V, unless all three other functionals put another lower. PBE0, and r²SCAN more so, tend to spread a hole or an extra electron too widely, which makes such ions too stable. An anion counts only if it holds its electron, in ωB97M-V and at its own structure, since the energy of one that doesn't depends on the basis.", "shared_terms": "Every method's value includes the same spin–orbit shift, from two-component X2C with Boettger's screening, in a split-valence basis, with 30% exact and 70% non-collinear Slater exchange, whose spin part is scaled where a transition metal's spin would otherwise change. In tests that scaling itself lowered a state by up to 0.14 eV (2% of an ionisation energy), and which states had it isn't recorded. The shift can also miss much of a degenerate level's lowering, which matters most in small radicals of heavy metals. Adiabatic values and thresholds are for 0 K, with the same unscaled zero-point energies. Vertical ones have none. An affinity is positive where the anion lies below the neutral.", "neutrals_whose_search_was_refined_in_PBE0-D3(BJ)_in_dft": ["PtCp2", "PtCp", "Cp"]}, "checks_against_measurements": ["On 24 measured vertical ionisation energies of transition metals' compounds (d⁰ and d¹⁰ halides and oxides, metallocenes and two carbonyls), ωB97M-V is off by a mean of 0.22 eV (2.3%), which passes the limit of 5% that was set beforehand, as do its trends. It had no case like this one, so this counts as unchecked.", "On 23 measured adiabatic ionisation energies of transition metals' compounds (small oxides, carbonyls, Cp compounds and three monofluorides), ωB97M-V is off by a mean of 0.22 eV (2.9%), which passes the limit of 5% that was set beforehand, as do its trends. Its mean signed error is -1.8%, and its largest is 0.68 eV. Its differences between related molecules are 16% off, and 37 of the 38 that are clearly not zero have the right sign. The other methods' mean errors are PBE0-D3(BJ) 2.4% on 23, r²SCAN-D4 2.7% on 23, B2GP-PLYP-D3(BJ) 7.1% on 23, CCSD(T) 1.7% on 14.", "On 36 measured adiabatic electron affinities of transition metals' compounds (mostly oxides and carbonyls, with only two halides), ωB97M-V is off by a mean of 0.20 eV (9.8%), which passes the limit of 12% that was set beforehand, as do its trends. It had no case like this one, so this counts as unchecked.", "On 14 measured vertical detachment energies (two thirds of them of metal halides' closed-shell anions), ωB97M-V is off by a mean of 0.13 eV (2.7%), but that is too few to judge. It gave no value for 1 more. Its mean signed error is -2.0%, and its largest is 0.22 eV. Its differences between related molecules are 17% off, and 5 of the 5 that are clearly not zero have the right sign. The other methods' mean errors are PBE0-D3(BJ) 11.1% on 14, r²SCAN-D4 15.0% on 14, B2GP-PLYP-D3(BJ) 5.4% on 14, CCSD(T) 1.2% on 14.", "On 16 measured thresholds of dissociative ionisation (of halomethanes, three hydrides and three carbonyls), ωB97M-V is off by a mean of 0.25 eV (2.1%), which passes the limit of 3% that was set beforehand, as do its trends. It had no case like this one, so this counts as unchecked.", "Vertical affinities and the other thresholds have no check of their own."], "check_of_the_search": "120 of these molecules, of up to 25 atoms, were drawn at random and calculated again from other starts, with twice the search. Of 63 main-group ones, 59 kept their ionisation energies and adiabatic affinity within 0.05 eV (about 0.5% of an ionisation energy), and in 1 a value changed by over 0.2 eV or only one search found the ion. Of 57 with a transition metal, 54 kept their ionisation energies and adiabatic affinity within 0.05 eV (about 0.5% of an ionisation energy), and in none a value changed by over 0.2 eV or only one search found the ion.", "check_in_a_second_code": "Psi4 1.11 repeated ωB97M-V's single points for 56 small molecules drawn at random, from its own first guess and with no search for the electronic state. Of 99 adiabatic ionisation energies and affinities, 88 agree within 0.02 eV (about 0.2% of an ionisation energy, or 1% of an affinity), and 9 differ by over 0.1 eV. In 8 of those Psi4's total energies are the higher, as they would be if it stopped in a higher state. The median difference is 0.3 meV. ", "doubts": ["Some of these results are doubtful; see the notes after them."], "ionisation": {"vertical_ionisation_energy": {"eV": {"ωB97M-V": 6.83, "PBE0-D3(BJ)": 6.65, "r²SCAN-D4": 6.55, "B2GP-PLYP-D3(BJ)": 6.71}, "agreement": "They agree on its sign, and span 0.28 eV (4% of ωB97M-V's).", "of_which_eV": {"spin–orbit": -0.02}}, "adiabatic_ionisation_energy": {"eV": {"ωB97M-V": 5.89, "PBE0-D3(BJ)": 5.9, "r²SCAN-D4": 5.96, "B2GP-PLYP-D3(BJ)": 5.97}, "agreement": "They agree on its sign, and span 0.08 eV (1% of ωB97M-V's).", "of_which_eV": {"zero-point": 0.0, "spin–orbit": -0.01}}, "the_ion's_relaxation_from_the_neutral's_structure_in_ωB97M-V_eV": -0.95, "the_orbital_that_is_emptied_in_ωB97M-V": {"percent_on": {"C 2p": 50, "Pt 5d": 38, "Pt 6s": 10}, "rms_radius_Å": 2.2, "without_that_electron_it_is_a": "doublet"}}, "attachment": {"vertical_electron_affinity": {"eV": {"ωB97M-V": 0.15, "PBE0-D3(BJ)": 0.18, "r²SCAN-D4": 0.22, "B2GP-PLYP-D3(BJ)": 0.13}, "agreement": "They agree on its sign, and span 0.09 eV (60% of ωB97M-V's).", "of_which_eV": {"spin–orbit": -0.03}}, "adiabatic_electron_affinity": {"the_ion_is": "rearranged", "eV": {"ωB97M-V": 1.09, "PBE0-D3(BJ)": 1.16, "r²SCAN-D4": 1.29, "B2GP-PLYP-D3(BJ)": 1.03}, "agreement": "They agree on its sign, and span 0.26 eV (24% of ωB97M-V's).", "of_which_eV": {"zero-point": 0.13, "spin–orbit": -0.03}}, "anion's_vertical_detachment_energy": {"the_ion_is": "rearranged", "eV": {"ωB97M-V": 1.96, "PBE0-D3(BJ)": 1.8, "r²SCAN-D4": 1.74, "B2GP-PLYP-D3(BJ)": 1.64}, "agreement": "They agree on its sign, and span 0.32 eV (16% of ωB97M-V's).", "of_which_eV": {"spin–orbit": -0.07}}, "the_ion's_relaxation_from_the_neutral's_structure_in_ωB97M-V_eV": -0.82, "the_extra_electron's_orbital_in_the_relaxed_anion_in_ωB97M-V": {"percent_on": {"C 2p": 61, "Pt 5d": 38}, "rms_radius_Å": 2.5, "without_that_electron_it_is_a": "singlet"}, "notes": ["PtCp2⁻ has 1 stretched or broken Pt–C bond (3.18 Å).", "A spectrum is unlikely to show the adiabatic value, since that form is so unlike the neutral, and a barrier may lie between them.", "In the search's def2-SVP, the lowest form with the neutral's bonds is a doublet 0.1 eV higher, which may not be a minimum."]}, "breaking": {"a_threshold_is": "The least energy that an electron has to bring, for two parts at rest in their lowest forms. An ion can appear later than that, since no barrier or rate of breaking is calculated, and attachment happens only at the molecule's resonances, which aren't calculated either. A negative threshold means that the step gives out energy. To break a bond into neutrals or an ion pair, an electron usually has to excite the molecule first, which can take several eV more than the energy given. Only the breaks that are listed were calculated, and another, such as one within a ligand or the loss of H2 or HX, may need less.", "breaks": [{"parts": [{"species": "PtCp", "name": "(cyclopentadienyl)platinum", "spins": {"PtCp": "doublet", "PtCp⁺": "singlet", "PtCp⁻": "singlet"}, "in_ωB97M-V_eV": {"adiabatic ionisation energy": 6.94, "adiabatic electron affinity": 1.44}}, {"species": "Cp", "name": "cyclopentadienyl radical", "spins": {"Cp": "doublet", "Cp⁺": "triplet", "Cp⁻": "singlet"}, "in_ωB97M-V_eV": {"adiabatic ionisation energy": 8.32, "adiabatic electron affinity": 1.78}}], "thresholds": [{"bond dissociation energy at 0 K": "PtCp2 → PtCp + Cp", "eV": {"ωB97M-V": 3.49, "PBE0-D3(BJ)": 3.37, "r²SCAN-D4": 3.26, "B2GP-PLYP-D3(BJ)": 3.72}, "agreement": "They agree on its sign, and span 0.46 eV (13% of ωB97M-V's).", "of_which_eV": {"zero-point": -0.21, "spin–orbit": 0.07}}, {"dissociative ionisation": "e⁻ + PtCp2 → PtCp⁺ + Cp + 2 e⁻", "eV": {"ωB97M-V": 10.43, "PBE0-D3(BJ)": 10.5, "r²SCAN-D4": 10.53, "B2GP-PLYP-D3(BJ)": 10.68}, "agreement": "They agree on its sign, and span 0.25 eV (2% of ωB97M-V's).", "of_which_eV": {"zero-point": -0.16, "spin–orbit": 0.03}, "dissociation_energy_of_PtCp2⁺_into_these_in_ωB97M-V_eV": 4.53}, {"dissociative ionisation": "e⁻ + PtCp2 → PtCp + Cp⁺ + 2 e⁻", "eV": {"ωB97M-V": 11.81, "PBE0-D3(BJ)": 11.62, "r²SCAN-D4": 11.45, "B2GP-PLYP-D3(BJ)": 11.91}, "agreement": "They agree on its sign, and span 0.46 eV (4% of ωB97M-V's).", "of_which_eV": {"zero-point": -0.13, "spin–orbit": 0.07}, "dissociation_energy_of_PtCp2⁺_into_these_in_ωB97M-V_eV": 5.91}, {"dissociative attachment": "e⁻ + PtCp2 → PtCp⁻ + Cp", "eV": {"ωB97M-V": 2.05, "PBE0-D3(BJ)": 1.97, "r²SCAN-D4": 1.85, "B2GP-PLYP-D3(BJ)": 2.09}, "agreement": "They agree on its sign, and span 0.24 eV (12% of ωB97M-V's).", "of_which_eV": {"zero-point": -0.25, "spin–orbit": 0.1}, "dissociation_energy_of_PtCp2⁻_into_these_in_ωB97M-V_eV": 3.15}, {"dissociative attachment": "e⁻ + PtCp2 → PtCp + Cp⁻", "eV": {"ωB97M-V": 1.71, "PBE0-D3(BJ)": 1.64, "r²SCAN-D4": 1.57, "B2GP-PLYP-D3(BJ)": 1.89}, "agreement": "They agree on its sign, and span 0.32 eV (19% of ωB97M-V's).", "of_which_eV": {"zero-point": -0.21, "spin–orbit": 0.07}, "dissociation_energy_of_PtCp2⁻_into_these_in_ωB97M-V_eV": 2.8}, {"ion pair": "e⁻ + PtCp2 → PtCp⁺ + Cp⁻ + e⁻", "eV": {"ωB97M-V": 8.65, "PBE0-D3(BJ)": 8.77, "r²SCAN-D4": 8.84, "B2GP-PLYP-D3(BJ)": 8.84}, "agreement": "They agree on its sign, and span 0.19 eV (2% of ωB97M-V's).", "of_which_eV": {"zero-point": -0.15, "spin–orbit": 0.03}}]}], "notes": ["In ωB97M-V the lowest dissociative ionisation here is e⁻ + PtCp2 → PtCp⁺ + Cp + 2 e⁻, at 10.43 eV. It's the lowest in the other methods too.", "In ωB97M-V the lowest dissociative attachment here is e⁻ + PtCp2 → PtCp + Cp⁻, at 1.71 eV. It's the lowest in the other methods too."]}, "structures": [{"species": "PtCp2", "spin": "singlet", "in_ωB97X-D3(BJ)": {"parts": [{"part": "Pt", "count": 1, "Hirshfeld_charge_e": 0.28}, {"part": "Cp", "count": 2, "distances_Å": {"Pt–C": [2.124, 2.23, 2.23, 2.754, 2.755]}, "Hirshfeld_charge_e": -0.14}], "angles_degrees": {"Cp–Pt–Cp": [180]}, "zero_point_energy_eV": 4.587, "atoms_Å": "Pt 0.000 0.000 0.000; C -0.102 1.857 1.026; C 0.603 0.980 1.911; C 2.030 1.030 1.552; C 2.143 1.692 0.362; C 0.792 2.084 -0.070; H -1.120 2.229 1.136; H 0.216 0.611 2.861; H 2.828 0.526 2.099; H 3.049 1.822 -0.231; H 0.577 2.723 -0.927; C -2.028 -1.029 -1.553; C -2.145 -1.689 -0.363; C -0.794 -2.083 0.073; C 0.101 -1.859 -1.022; C -0.601 -0.982 -1.910; H -2.824 -0.523 -2.102; H -3.052 -1.818 0.229; H -0.582 -2.721 0.931; H 1.119 -2.233 -1.130; H -0.212 -0.616 -2.861"}}, {"species": "PtCp2⁺", "spin": "doublet", "⟨S²⟩_in_ωB97M-V": 0.75, "spins_relaxed": ["doublet", "quartet"], "starts_relaxed": {"by the learned potential": 28, "by DFT": 3}, "in_ωB97X-D3(BJ)": {"parts": [{"part": "Pt", "count": 1, "Hirshfeld_charge_e": 0.49, "Hirshfeld_spin": 0.44}, {"part": "Cp", "count": 2, "distances_Å": {"Pt–C": [2.218, 2.219, 2.285, 2.303, 2.305]}, "Hirshfeld_charge_e": 0.25, "Hirshfeld_spin": 0.28}], "angles_degrees": {"Cp–Pt–Cp": [180]}, "zero_point_energy_eV": 4.587, "atoms_Å": "Pt 0.000 0.000 0.000; C -0.262 1.990 1.092; C 0.384 1.029 1.927; C 1.696 0.744 1.373; C 1.800 1.428 0.149; C 0.557 2.147 -0.065; H -1.242 2.436 1.258; H 0.009 0.656 2.880; H 2.441 0.082 1.813; H 2.643 1.399 -0.542; H 0.339 2.788 -0.920; C -1.670 -0.740 -1.401; C -1.817 -1.409 -0.174; C -0.588 -2.137 0.082; C 0.262 -2.008 -1.058; C -0.351 -1.052 -1.922; H -2.395 -0.074 -1.869; H -2.678 -1.362 0.494; H -0.399 -2.769 0.950; H 1.240 -2.469 -1.192; H 0.052 -0.697 -2.870"}}, {"species": "PtCp2⁻", "spin": "doublet", "⟨S²⟩_in_ωB97M-V": 0.78, "starts_relaxed": {"by the learned potential": 24, "by DFT": 3}, "in_ωB97X-D3(BJ)": {"parts": [{"part": "Pt", "count": 1, "Hirshfeld_charge_e": 0.2, "Hirshfeld_spin": 0.52}, {"part": "Cp", "count": 1, "distances_Å": {"Pt–C": [2.158, 2.279, 2.716, 2.943, 3.158]}, "Hirshfeld_charge_e": -0.6, "Hirshfeld_spin": 0.23}, {"part": "Cp", "count": 1, "distances_Å": {"Pt–C": [2.164, 2.253, 2.765, 2.93, 3.184]}, "Hirshfeld_charge_e": -0.6, "Hirshfeld_spin": 0.25}], "angles_degrees": {"Cp–Pt–Cp": [179]}, "zero_point_energy_eV": 4.461, "atoms_Å": "Pt 0.000 0.000 0.000; C 0.402 2.083 0.394; C 0.260 1.998 1.821; C 1.467 1.492 2.365; C 2.345 1.202 1.310; C 1.694 1.523 0.071; H -0.220 2.689 -0.270; H -0.622 2.309 2.384; H 1.641 1.268 3.421; H 3.333 0.743 1.401; H 2.194 1.599 -0.897; C -1.897 -1.373 -2.157; C -2.291 -1.324 -0.800; C -1.204 -1.798 0.013; C -0.103 -2.070 -0.884; C -0.570 -1.825 -2.221; H -2.493 -1.020 -3.004; H -3.262 -0.995 -0.420; H -1.295 -2.153 1.042; H 0.795 -2.638 -0.631; H 0.037 -1.917 -3.125"}}], "notes_on_the_results": {"doubts": ["The triplet of PtCp⁺ lies too close to its singlet to be sure of its spin."]}, "run_times": ["ωB97X-D3(BJ) relaxations of a neutral species, with its vibrations, and its single points in four functionals and with spin–orbit coupling, and its ions at that structure, its Hartree–Fock orbitals and its dipole in small fields, in PySCF (21 atoms): 1,217 s on 16 vCPUs (AMD EPYC).", "search over the ions' shapes, conformers and spins, with the learned potential OrbMol-v2, 3 runs (10 to 21 atoms): 28 to 158 s each on 4 vCPUs (AMD EPYC).", "ωB97X-D3(BJ) relaxations of a cation, with its vibrations, and its single points in four functionals and with spin–orbit coupling, in PySCF (21 atoms): 2,625 s on 16 vCPUs (AMD EPYC).", "ωB97X-D3(BJ) relaxations of an anion, with its vibrations, and its single points in four functionals and with spin–orbit coupling, in PySCF (21 atoms): 3,421 s on 16 vCPUs (Intel Xeon).", "ωB97X-D3(BJ) relaxations of a neutral species, with its vibrations, and its single points in four functionals and with spin–orbit coupling, and its ions at that structure, its Hartree–Fock orbitals and its dipole in small fields, in PySCF (11 atoms): 1,677 s on 8 vCPUs (AMD EPYC).", "ωB97X-D3(BJ) relaxations of a cation, with its vibrations, and its single points in four functionals and with spin–orbit coupling, in PySCF (11 atoms): 1,231 s on 8 vCPUs (AMD EPYC).", "ωB97X-D3(BJ) relaxations of an anion, with its vibrations, and its single points in four functionals and with spin–orbit coupling, in PySCF (11 atoms): 1,179 s on 8 vCPUs (Intel Xeon).", "ωB97X-D3(BJ) relaxations of a neutral species, with its vibrations, and its single points in four functionals and with spin–orbit coupling, and its ions at that structure, its Hartree–Fock orbitals and its dipole in small fields, in PySCF (10 atoms): 519 s on 4 vCPUs (AMD EPYC).", "ωB97X-D3(BJ) relaxations of a cation, with its vibrations, and its single points in four functionals and with spin–orbit coupling, in PySCF (10 atoms): 537 s on 4 vCPUs (AMD EPYC).", "ωB97X-D3(BJ) relaxations of an anion, with its vibrations, and its single points in four functionals and with spin–orbit coupling, in PySCF (10 atoms): 441 s on 4 vCPUs (AMD EPYC)."]}